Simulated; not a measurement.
{"formula": "Ti2V2O7", "space_group": "C2/m", "property": "phonon spectrum", "method": {"name": "harmonic phonons by finite displacements in r²SCAN+U", "program": "Our DFT code for the forces and phonopy 4.13 for the interpolation, with our own scripts for the force constants and sums", "known_error": "In our tests of r²SCAN, 11 of 136 crystals with a measured structure had an imaginary mode, and in 7 crystals whose lowest mode was at 20i to 73i cm⁻¹, VASP's lay within 9 cm⁻¹ of it."}, "notes": ["The force constants are from frozen waves at 6 distinct wavevectors, on a superlattice that is at least 10 Å across.", "The LO–TO splitting is from Born charges and ε∞ found by perturbation theory in our DFT code with PBEsol+U, on the crystal as relaxed in PBEsol+U, with a U of 2.4 eV on V, so the longitudinal modes and the highest frequency are less sure than the rest.", "The optical frequencies at Γ are without the shift of the longitudinal modes.", "The zone's boundary is listed only where a wave doubles the cell.", "The dispersion's lines are in the reciprocal axes of the conventional cell, and run from Γ up to the wave that doubles the primitive cell. A point with * is interpolated, which is least sure for the lowest branches, and can make a real mode imaginary. At ζ = 0 the longitudinal modes have their shift for that direction.", "A negative frequency is an imaginary one.", "Wavevectors q are in the reciprocal axes of the conventional cell. After ≡ comes the shortest equivalent one.", "The remaining notes are on the crystal's structure and ground state.", "In our tests on oxides, the gap in r²SCAN with a U missed measured ones by 0.5 eV on average, and was about as often too wide as too narrow.", "r²SCAN+U can choose the wrong magnetic order, or give one to a crystal that really has none."], "caution": "Some of these results are doubtful; see the notes after them.", "structure": {"cell": {"a": 6.231, "b": 8.45, "c": 5.125, "beta": 98.86}, "sites": [["Ti", "4i", 0.2597, 0, 0.3989], ["V", "4g", 0, 0.3115, 0], ["O", "2c", 0, 0, 0.5], ["O", "4i", 0.4307, 0, 0.7421], ["O", "8j", 0.2333, 0.1845, 0.2061]], "relaxed_in": "r²SCAN+U (U = 1.4 eV on Ti and 1 eV on V)", "starting_structure": "a calculated one from the Alexandria database"}, "values": {"has_imaginary_modes": true, "most_imaginary_frequency_cm-1": -88, "most_imaginary_at": "q = (0, 0, 1/2)", "highest_frequency_cm-1": 1016, "optical_frequencies_at_gamma_cm-1": [-56, 87, 127, 130, 221, 233, 236, 241, 242, 301, 314, 324, 328, 336, 356, 376, 403, 422, 426, 430, 446, 506, 517, 527, 612, 639, 646, 715, 795, 913], "highest_longitudinal_frequency_at_gamma_cm-1": 1016, "frequencies_at_zone_boundary_cm-1": {"q = (0, 0, 1/2)": [-88, 67, 86, 102, 128, 134, 187, 222, 225, 242, 260, 264, 290, 298, 322, 336, 343, 370, 379, 383, 397, 429, 430, 460, 481, 506, 564, 622, 662, 703, 757, 836, 928], "q = (1, 0, 0) ≡ (0, 1, 0)": [-86, 28, 120, 140, 152, 156, 165, 180, 226, 247, 255, 272, 295, 298, 334, 338, 347, 351, 368, 414, 418, 420, 429, 433, 505, 526, 540, 597, 666, 685, 781, 819, 926], "q = (1, 0, 1/2) ≡ (0, 1, 1/2)": [-76, 92, 115, 152, 157, 161, 187, 191, 191, 209, 222, 249, 293, 304, 325, 330, 330, 371, 383, 399, 425, 438, 454, 475, 489, 528, 567, 592, 613, 667, 793, 795, 919], "q = (1/2, 1/2, 1/2)": [48, 72, 86, 142, 144, 168, 196, 200, 216, 219, 261, 272, 294, 315, 330, 337, 339, 361, 369, 404, 413, 434, 442, 477, 483, 505, 535, 598, 628, 740, 740, 792, 961], "q = (1/2, 1/2, 0)": [76, 79, 88, 110, 125, 169, 177, 186, 215, 217, 279, 282, 300, 314, 327, 352, 358, 370, 379, 384, 412, 418, 438, 453, 474, 527, 592, 602, 658, 682, 765, 778, 992]}, "dispersion_cm-1": {"(ζ, 0, 0)": {"ζ = 0": [-56, 0, 0, 0, 120, 127, 132, 221, 233, 236, 241, 253, 301, 324, 328, 336, 356, 376, 403, 405, 426, 431, 446, 490, 506, 517, 607, 627, 639, 646, 715, 795, 1004], "ζ = 1/2*": [-48, 91, 99, 117, 134, 152, 168, 205, 209, 230, 269, 272, 302, 322, 337, 345, 366, 377, 384, 386, 401, 413, 445, 450, 511, 514, 575, 619, 653, 661, 770, 779, 995], "ζ = 1": [-86, 28, 120, 140, 152, 156, 165, 180, 226, 247, 255, 272, 295, 298, 334, 338, 347, 351, 368, 414, 418, 420, 429, 433, 505, 526, 540, 597, 666, 685, 781, 819, 926]}, "(0, ζ, 0)": {"ζ = 0": [-56, 0, 0, 0, 87, 130, 146, 221, 233, 236, 241, 242, 301, 314, 327, 328, 336, 356, 376, 415, 422, 426, 431, 446, 517, 527, 563, 612, 639, 715, 795, 812, 913], "ζ = 1/2*": [-66, 51, 70, 104, 131, 141, 166, 194, 230, 251, 252, 272, 274, 290, 312, 324, 341, 387, 394, 398, 412, 416, 430, 447, 514, 531, 537, 608, 657, 699, 787, 816, 920], "ζ = 1": [-86, 28, 120, 140, 152, 156, 165, 180, 226, 247, 255, 272, 295, 298, 334, 338, 347, 351, 368, 414, 418, 420, 429, 433, 505, 526, 540, 597, 666, 685, 781, 819, 926]}, "(0, 0, ζ)": {"ζ = 0": [-56, 0, 0, 0, 88, 127, 142, 221, 233, 236, 241, 247, 301, 317, 324, 328, 336, 356, 386, 403, 426, 431, 436, 446, 506, 517, 565, 639, 646, 715, 791, 795, 922], "ζ = 1/4*": [-75, 49, 62, 99, 116, 117, 152, 217, 233, 236, 257, 260, 297, 306, 312, 334, 341, 352, 396, 404, 416, 420, 432, 445, 498, 511, 566, 630, 653, 710, 767, 823, 925], "ζ = 1/2": [-88, 67, 86, 102, 128, 134, 187, 222, 225, 242, 260, 264, 290, 298, 322, 336, 343, 370, 379, 383, 397, 429, 430, 460, 481, 506, 564, 622, 662, 703, 757, 836, 928]}}, "density_of_states": {"bin_width_cm-1": 100, "percent_of_modes": [6, 15, 16, 20, 16, 8, 7, 6, 1, 3, 0], "percent_imaginary": 1.9}, "mean_frequency_cm-1": null, "zero_point_energy_meV_per_atom": null, "vibrational_entropy_J_per_K_mol_atoms": null, "isochoric_heat_capacity_J_per_K_mol_atoms": null}, "ground_state": {"method": "r²SCAN+U", "program": "our DFT code", "energy_above_hull_meV_per_atom": 89, "magnetic_order": "antiferromagnetic"}, "notes_on_the_results": {"notes": ["There are imaginary modes at 4 of the 6 wavevectors that were calculated. The lowest calculated mode is 88i cm⁻¹ at q = (0, 0, 1/2). It has 54% of its kinetic energy on O, 33% on Ti and 14% on V. O moves furthest. So the crystal would distort at 0 K, unless zero-point motion prevents it. Heat can make such a structure stable, which harmonic phonons can't show.", "The sums over the modes don't count as values, since they need every mode to be real. With every imaginary mode, which is 1.9% of all, taken as a real one of the same size, the sums over the zone give a mean frequency of 379 cm⁻¹, a zero-point energy of 70.4 meV per atom, and at 298 K an entropy of 18.9 and a heat capacity of 18.6 J/(K·mol of atoms). The lowest gap in the spectrum runs from 836 to 913 cm⁻¹.", "The forces are those of its calculated antiferromagnetic order at 0 K."]}, "run_times": {"this_property": ["Our DFT code, r²SCAN+U single point, 90 runs (spin-polarised): from 25 s (22 atoms, 96 k-points) to 3.1 min (44 atoms, 48 k-points) on 16 vCPUs (AMD EPYC), summing to 2.3 h.", "Our DFT code, PBEsol+U single point, 4 runs (22 atoms, spin-polarised): from 13 s (24 k-points, light settings) to 20 s (36 k-points) on 4 vCPUs (AMD EPYC), summing to 66 s.", "Our DFT code, PBEsol+U single point (22 atoms, 144 k-points, spin-polarised): 19 s on 16 vCPUs (AMD EPYC).", "Our DFT code, PBEsol+U search for the lowest filling of the orbitals, 2 runs (22 atoms, 12 k-points, spin-polarised, light settings): 8 to 50 s each on 4 vCPUs (AMD EPYC).", "Our DFT code, PBEsol+U relaxation (22 atoms, 36 k-points, spin-polarised, 6 steps): 18 s on 16 vCPUs (AMD EPYC).", "Our DFT code, PBEsol+U single point with band energies, 2 runs (22 atoms, 144 k-points, spin-polarised): 14 s (bands at 10 k-points) and 22 s (bands at 86 k-points) on 16 vCPUs (AMD EPYC).", "Our DFT code, PBEsol+U DFPT permittivity and Born charges with their ground state (22 atoms, 90 k-points, 144-point k-mesh for the field's response in a reduced basis, spin-polarised): 7.5 min on 16 vCPUs (AMD EPYC).", "phonopy, phonon spectrum and thermal properties from given force constants (11 atoms): 4 s on 4 vCPUs (AMD EPYC).", "phonopy, phonon density of states from given force constants (11 atoms): 3 s on 4 vCPUs (AMD EPYC).", "phonopy, phonon dispersion from given force constants (11 atoms): 1 s on 4 vCPUs (AMD EPYC).", "Together these used 40 vCPU-hours."]}}